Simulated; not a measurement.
{"formula": "BaLa2In2Se7", "space_group": "Pbam", "property": "band gap under pressure", "method": {"name": "r²SCAN+rVV10, from cells of slightly less and more volume with the shape and atoms relaxed, at 0 K", "program": "dft", "known_error": "In our tests of r²SCAN on nine mostly stiff crystals without moments, the gap's dE/d ln V was on average 1.0 eV from the measured one and its dE/dP 7 meV per GPa, though a soft crystal's error per GPa can be many times that."}, "notes": ["The remaining notes are on the crystal's structure and ground state.", "The gap in r²SCAN+rVV10 is typically 20 to 30% too narrow, by our tests."], "structure": {"cell": {"a": 12.138, "b": 12.955, "c": 4.207}, "sites": [["Ba", "2a", 0, 0, 0], ["La", "4g", 0.1184, 0.3566, 0], ["In", "4h", 0.2132, 0.6207, 0.5], ["Se", "2d", 0, 0.5, 0.5], ["Se", "4g", 0.1409, 0.717, 0], ["Se", "4h", 0.08, 0.1939, 0.5], ["Se", "4h", 0.2109, 0.9344, 0.5]], "relaxed_in": "r²SCAN+rVV10", "starting_structure": "a calculated one from the Open Quantum Materials Database"}, "values": {"gap_slope_with_pressure_meV_per_GPa": -24.7, "gap_slope_with_log_volume_eV": 1.29, "least_direct_gap_slope_with_log_volume_eV": 1.29, "hydrostatic_bulk_modulus_GPa": 52.1}, "ground_state": {"method": "r²SCAN+rVV10", "program": "dft", "energy_above_hull_meV_per_atom": 0, "band_gap_eV": 1.17, "magnetic_order": "none"}, "notes_on_the_results": {"notes": ["With 2% less and more volume (steps of 0.02 in ln V), and the shape and atoms relaxed, the pressure changes by +1.09 and −0.99 GPa, which is a bulk modulus of 52.1 GPa. Each 1% of volume changes a by 0.39%, b by 0.38% and c by 0.23%.", "The r²SCAN+rVV10 gap changes by −27 meV when squeezed and by +25 meV when stretched, so dE/d ln V is 1.29 eV and dE/dP is −24.7 meV per GPa.", "The gap stays direct, so the least direct gap has nearly the same slope."]}, "run_times": {"this_property": ["r²SCAN+rVV10 relaxation in a fixed cell, 6 runs (24 atoms, 81 k-points): from 28 s (4 steps) to 66 s (3 steps) on 16 vCPUs, summing to 4.2 min.", "r²SCAN+rVV10 single point with band energies, 3 runs (24 atoms, 20 k-points, bands at 14 k-points): 8 to 23 s each on 16 vCPUs, summing to 42 s.", "Together these used 78 vCPU-minutes."]}}